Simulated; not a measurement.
{"formula": "Sr2FeNbO6", "space_group": "Fm-3m", "property": "relaxed structure and formation energy", "method": {"name": "r²SCAN+U (U = 2.5 eV on Fe)", "program": "dft", "known_error": "On oxides and halides with a U in our tests, it missed measured formation enthalpies by 0.03 eV per atom and volumes by 1% on average. Its competing phases and elements may have used any of our builds. Put on one zero, their energies agreed within 0.13 meV per atom in nine of ten, but about one magnetic run in fifty ended in another state."}, "notes": ["A learned potential took the relaxation's first steps, and DFT finished it. No distortion of lower symmetry was looked for, except any that an order of spins or orbitals brings, so the crystal may be unstable against one.", "The hull is built from a list of measured and predicted phases of these elements, in the same method. Most of those were relaxed by a learned potential and then loosely by DFT, which in a few left the potential's cell as it was.", "The energies of the metals with a U, and of O₂, F₂ and Cl₂, each have a shift that is fitted to measured formation enthalpies.", "The formation energy is relative to fcc Sr (ferromagnetic in r²SCAN, unlike the real metal; the moments lower that metal by about 8 meV per Sr atom), Fe's fitted energy, bcc Nb and O₂'s fitted energy.", "The relaxed crystal is itself among the listed phases, one from the Materials Project.", "Its gap is called direct or indirect in the zone of the magnetic cell, which is twice as large as the crystal's primitive cell and folds its bands.", "In our tests on oxides, the gap in r²SCAN with a U missed measured ones by 0.5 eV on average, and was about as often too wide as too narrow.", "r²SCAN+U can choose the wrong magnetic order, or give one to a crystal that really has none."], "values": {"formation_energy_eV_per_atom": -2.94, "energy_above_hull_meV_per_atom": 7, "band_gap_eV": 2.59, "gap_is_direct": false, "least_direct_gap_eV": 2.63, "density_g_per_cm3": 5.53, "volume_Å3_per_atom": 12.6, "magnetic_order": "antiferromagnetic", "kind_of_order_is_decided_in_this_method": true, "net_moment_μB_per_formula_unit": 0.0, "dimensions_of_bonding": 3, "is_polar": false, "nearest_neighbours_Å": {"Nb–O": 1.98, "Fe–O": 2.0, "Sr–O": 2.81}, "neighbours": {"Sr": "12 O at 2.81 Å [SrO₁₂ cuboctahedron]", "Fe": "6 O at 2.00 Å [FeO₆ octahedron]", "Nb": "6 O at 1.98 Å [NbO₆ octahedron]", "O": "1 Nb at 1.98 Å, 1 Fe at 2.00 Å (Nb–O–Fe 180°) and 4 Sr at 2.81 Å"}, "shortest_distances_of_other_pairs_Å": {"Sr–Fe": 3.45, "Sr–Nb": 3.45, "Sr–Sr": 3.98, "Fe–Nb": 3.98}, "lowest_mixture_of_other_formulas": [{"formula": "Sr5Nb4O15", "space_group": "P-3c1", "share_of_atoms": 0.6, "formation_energy_eV_per_atom": -3.308, "structure_is_from": "the Materials Project"}, {"formula": "Sr2Fe2O5", "space_group": "Ima2", "share_of_atoms": 0.338, "formation_energy_eV_per_atom": -2.415}, {"formula": "Fe2O3", "space_group": "R-3c", "share_of_atoms": 0.062, "formation_energy_eV_per_atom": -1.703, "structure_is_from": "the Materials Project"}], "energy_above_that_mixture_meV_per_atom": -34}, "measured": ["Measured: band gap 2.06 eV (cubic double perovskite)."], "structure": {"cell": {"a": 7.959}, "sites": [["Sr", "8c", 0.25, 0.25, 0.25], ["Fe", "4a", 0, 0, 0], ["Nb", "4b", 0.5, 0.5, 0.5], ["O", "24e", 0.2518, 0, 0]], "relaxed_in": "r²SCAN+U (U = 2.5 eV on Fe)", "before_relaxation": {"source": "a calculated one from the Materials Project", "space_group": "Fm-3m", "cell": {"a": 8.047}, "sites": [["Sr", "8c", 0.25, 0.25, 0.25], ["Fe", "4a", 0, 0, 0], ["Nb", "4b", 0.5, 0.5, 0.5], ["O", "24e", 0.2508, 0, 0]]}}, "notes_on_the_results": {"notes": ["Through its 12 O, Sr shares faces with 6 Sr, 4 Fe and 4 Nb, and corners with 12 Sr. Through its 6 O, Fe shares faces with 8 Sr, and corners with 6 Nb. Through its 6 O, Nb shares faces with 8 Sr, and corners with 6 Fe.", "The crystal lies 7 meV per atom above another structure of this formula, one from OQMD in space group I4/m. That structure has a formation energy of −2.947 eV per atom and 12.5 Å³ per atom, and is listed with 10 atoms in its primitive cell. On its own mesh of k-points, that structure's gap is 2.6 eV in r²SCAN+U (a full calculation may find another magnetic order, and a gap that differs by about 1 eV).", "Occupations of the d shells' natural orbitals, out of 1 for each spin, with U = 2.5 eV on Fe: Fe, majority 1.00 × 3, 0.99 × 2 and minority 0.25 × 2, 0.10 × 3."]}, "run_times": {"relaxation_and_ground_state": ["The learned potential PET-OMat, first guess at the structure, which DFT may not use (10 atoms): 8 s on 4 vCPUs (AMD EPYC).", "r²SCAN+U single point, 5 runs (spin-polarised): from 3 s (10 atoms, 4×4×4 k-mesh, light settings) to 9 s (20 atoms, 32 k-points, light settings) on 4 vCPUs (AMD EPYC), summing to 29 s.", "r²SCAN+U single point (20 atoms, 196 k-points, spin-polarised): 13 s on 16 vCPUs (AMD EPYC).", "r²SCAN+U relaxation (10 atoms, 4×4×4 k-mesh, spin-polarised, 5 steps): 8 s on 4 vCPUs (AMD EPYC).", "r²SCAN+U single point, 2 runs (10 atoms, 4×4×4 k-mesh): 3 s (light settings) and 4 s (spin-polarised) on 4 vCPUs (AMD EPYC).", "r²SCAN+U single point with band energies, 4 runs (20 atoms, 196 k-points, spin-polarised): from 13 s (bands at 6 k-points) to 19 s (bands at 46 k-points) on 16 vCPUs (AMD EPYC), summing to 59 s.", "Together these used 23 vCPU-minutes."]}}